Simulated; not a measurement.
{"step": "Ir(CH2CHCH2)(CO)3* + O* → Ir(CO)3* + CH2CH(CH2)O*", "covered_by": "O*, 12 in the cell, or 7.4 a nm²", "face": "Ir(111)", "about": "Part of a network of reactions for the thermal atomic layer deposition of Ir on itself. The slab was cut from the crystal at rev-vdW-DF2's lattice (a = 3.859 Å), and is 11.1 Å thick, with its lowest 67% of atoms held. In rev-vdW-DF2's tests of this slab with Cl, CO and an adatom, a finer k-mesh than the energies' moved an energy of adsorption by up to 0.02 eV (1.0%), a wider cell (where the site was the same) by 0.05 eV (2.3%), and more held layers by 0.06 eV (2.9%), where the percentages are of those energies' mean size.", "method": "Plane-wave PAW DFT in our DFT code. rev-vdW-DF2 made the structures and vibrations, from starts that learned potentials proposed, and r²SCAN+rVV10, optB88-vdW and RPBE are single points on those structures. optB88-vdW is close kin to rev-vdW-DF2, so their agreement shows little. RPBE has no dispersion, so it binds large fragments too weakly, to the slab and to each other. A star marks what is adsorbed. Energies are electronic, with no zero-point energy unless they say so. PET-MAD ran with D3 dispersion. The slab is Ir150, with its lowest 100 atoms held, in a cell of 1.61 nm² by 30 Å, with a dipole correction. Its k-mesh is 2×2 shifted for structures and 3×3 shifted for energies, which are extrapolated from a Gaussian smearing of 0.2 eV. Each energy had a search for lower electronic states. rev-vdW-DF2's also tested for a magnet, and the other methods have spin only where it found one. In a bond or a structure the slab's atoms are marked (s) and the layer's (l), and z is from the slab's highest atom under the layer alone. Atoms count as bonded within 1.22 times the sum of their covalent radii plus 0.1 Å, and hollows of different stacking aren't told apart. Wavenumbers are with the slab held still, so by the reduced mass the stretch of a bond to one of its atoms is too low, by up to about half where that atom is much the lighter. The layer is held still too, so the stretch of a heavy atom's bond to one of its light atoms can be several times too low. The layer's copies are spectators, and whatever the equation names is added to them. Every structure has that same count, which stay whole on the slab but are arranged anew, and its energy is taken against the layer alone, as its own search arranged it, which needn't be the lowest way. What is added can squeeze the spectators into the rest of a small cell, which can cost more than on a wide face at this coverage. Only a metal atom that is added, bare or in a complex, may bond to spectators, and not if one of its ligands is their like. Any other bond to one counts as another species, and so as another step. Whether such a layer would form, or last at a process's temperature, isn't tested here. Each reactant and product is at its lowest found, in a cell of its own with the whole layer. But Ir(CH2CHCH2)(CO)3* was sought by landing the free molecule, so a lower form may lie behind a barrier. A path may pass through such a form, and the values still count from the given one.", "the_layer_alone_in_rev-vdW-DF2": {"copies_by_their_bonds": {"O to 3 Ir": 12}}, "search": "The learned potential PET-MAD began 32 scans, tried tops in 144 further arrangements of the spectators, and refined the lowest. A further search put DFT's top on the clean face among the spectators. Another search began from a low pose of Ir(CH2CHCH2)(CO)3* that DFT had relaxed. DFT tried only the lowest few paths, and a lower one may exist. Moves between sites, of the spectators too, are taken to be faster than the step.", "known_errors": ["Against 15 barriers of small molecules on Ru, Rh, Ir and NiAl, derived from measurements (three are those of functionals that match molecular beams, one of them RPBE), the mean absolute error was 0.41 eV (46% of the mean size) in rev-vdW-DF2, 0.50 (55%) in r²SCAN+rVV10, 0.35 (39%) in optB88-vdW and 0.16 (18%) in RPBE. On average rev-vdW-DF2 put the 7 from the gas 0.56 eV (77%) too low, the 5 splittings on the surface 0.29 eV (31%) too low and the 3 recombinations 0.28 eV (22%) too high. In rev-vdW-DF2, 29 differences between them of over 0.2 eV (0.87 on average) were 58% off, and 86% had the right sign. So rev-vdW-DF2 missed our pass mark (0.2 eV and 25%, with differences under 50% off and 85% right in sign). RPBE met it. Trends between faces are barely tested. No measured case had a halogen, a precursor or a large ligand, or was on Mo or a silicide.", "In all 26 whole reactions that were checked against tabulated enthalpies (of metal halides, carbonyls and RuO₄), all four methods put the way from the gaseous precursor to the film too far uphill, by a mean 1.6 to 1.9 eV a molecule (47% to 57% of the mean size). Their spread doesn't show this error, and how it's shared among the steps is unknown.", "That check is of clean faces. Among spectators only two values were checked, water's binding among O on Ru and CO's barrier to burning among O on Rh (with 0.44 of a layer, against the measured 0.5), and the mean absolute error was 0.18 eV (20% of the mean size) in rev-vdW-DF2, 0.33 (37%) in r²SCAN+rVV10, 0.18 (21%) in optB88-vdW and 0.27 (30%) in RPBE. These are too few for a pass.", "A lower arrangement may exist. A fragment that is no step's reactant has seldom had such a start.", "Of 161 random states and tops on covered faces, a search twice as long from another seed found one lower by over 0.1 eV for 29 (18%), by 1.12 eV at most, and only a higher one for 25. It found one for 1 of the 2 that had none.", "In 14 random cases with no spin in the narrower cells, VASP's r²SCAN+rVV10 gave the saddles' heights over their two ends within 0.008 eV of this program's on average (1.0% of their mean size), and 0.04 eV at worst."], "outcome": "The top is a saddle that was converged on DFT's forces, with a negative curvature along its mode. DFT relaxations from its two sides gave the structures before and after it. Those could stop at 0.05 eV/Å, so either may be a shelf and no true minimum.", "top_above_the_reactants_eV": {"covered": {"r²SCAN+rVV10": 2.98, "RPBE": 3.04}, "clean": {"rev-vdW-DF2": 2.61, "r²SCAN+rVV10": 2.74, "optB88-vdW": 2.63, "RPBE": 2.79}}, "rates": {"about": "By transition-state theory, at kT/h over the highest in free energy of the top and the two sides, with no tunnelling, diffusion or count of equivalent paths. Where two fragments meet, a constant is per site, and is to be multiplied by both coverages. The adsorbate's atoms vibrate harmonically on a rigid slab, with imaginary modes and those under 50 cm⁻¹ raised to that, which understates the entropy of what is loosely bound. They leave out the layer's own vibrations and the entropy of its arrangements. The products apart have no energy here, so no rise to them is counted.", "°C": [200, 300, 400], "forward": {"rev-vdW-DF2_zero_point_change_to_the_top_eV": -0.17, "rev-vdW-DF2_prefactor_over_the_top_at_300_°C_per_s": "1.1e+14", "log10_rate_constant_per_s": {"rev-vdW-DF2": [-15.5, -10.2, -6.5], "r²SCAN+rVV10": [-16.0, -10.7, -6.9], "optB88-vdW": [-15.4, -10.2, -6.5], "RPBE": [-16.6, -11.2, -7.3], "range": [1.2, 1.0, 0.8], "range_without_RPBE": [0.6, 0.5, 0.4]}}}, "in_rev-vdW-DF2": {"apart": {"Ir(CH2CHCH2)(CO)3*": "Ir to 3 Ir; C to 1 Ir (×2); C to 3 Ir", "O*": "O to 3 Ir"}, "along_the_path": {"before": {"eV_against_the_top_on_the_structures_mesh": -0.87, "parting_Ir1–C5_Å": 2.25, "forming_C5–O16_Å": 3.42, "bonded": "Ir to 3 Ir; C to 1 Ir (×2); C to 3 Ir; O to 1 Ir (×2)"}, "top": {"eV_against_the_top_on_the_structures_mesh": 0.0, "parting_Ir1–C5_Å": 3.29, "forming_C5–O16_Å": 2.49, "bonded": "Ir to 3 Ir; C to 1 Ir (×2); C to 3 Ir; O to 1 Ir (×2)"}, "after": {"eV_against_the_top_on_the_structures_mesh": -2.72, "parting_Ir1–C5_Å": 4.15, "forming_C5–O16_Å": 1.42, "bonded": "Ir to 3 Ir; C to 1 Ir (×3); O to 1 Ir"}}, "at_the_top": {"bonds_to_the_slab_Å": {"Ir1–Ir(s)": [2.63, 2.8, 2.86], "C2–Ir(s)": [2.1], "C7–Ir(s)": [2.1], "C14–Ir(s)": [2.1, 2.24, 2.34], "O15–Ir(s)": [2.2], "O16–Ir(s)": [1.81]}, "own_bonds_Å": {"C2–C5": 1.45, "C5–C7": 1.46, "Ir1–C10": 1.89, "C10–O11": 1.15, "Ir1–C12": 1.89, "C12–O13": 1.15, "Ir1–C14": 2.0, "C14–O15": 1.25}, "bader_charge_e": -0.7, "bader_charges_e": {"Ir1": 0.48, "C2": -0.13, "C5": 0.04, "C7": -0.12, "C10": 0.97, "O11": -1.06, "C12": 0.96, "O13": -1.08, "C14": 0.52, "O15": -1.02, "O16": -0.66}, "work_function_eV": {"the_layer_alone": 6.26, "with_it": 5.71}, "wavenumbers_cm-1": "356i 31 42 59 61 81 95 121 132 175 178 200 245 288 329 334 376 380 388 428 438 445 469 480 483 511 546 561 623 675 678 854 891 1018 1070 1152 1197 1257 1297 1358 1415 1994 2035 2755 2868 2882 2950 2962", "to_the_nearest_spectators_Å": ["H9–O(l) 2.54", "O11–O(l) 3.05", "O16–O(l) 3.05"], "structure_Å": "Ir1 0.00 0.00 2.19; C2 2.63 -1.88 2.03; H3 3.40 -2.67 2.16; H4 1.77 -2.29 2.59; C5 3.18 -0.70 2.66; H6 3.17 -0.70 3.77; C7 3.71 0.52 2.05; H8 3.16 1.38 2.48; H9 4.74 0.67 2.42; C10 0.16 1.65 3.11; O11 0.18 2.63 3.70; C12 0.04 -0.98 3.80; O13 0.11 -1.60 4.77; C14 -1.69 -0.80 1.49; O15 -2.67 -1.41 1.99; O16 5.25 -1.74 1.76; Ir(s) -0.29 -1.70 -0.01; Ir(s) -1.67 0.63 -0.04; Ir(s) 1.06 0.67 -0.13; Ir(s) 2.38 -1.73 -0.05; Ir(s) 3.73 0.63 -0.05; Ir(s) -3.07 -1.76 -0.14; Ir(s) 5.14 -1.73 -0.04; O(l) 6.46 2.15 1.27; O(l) -0.33 4.39 1.27; O(l) 7.87 -0.27 1.23"}}, "notes": ["Some of the clean face's values are from a cell of another width."], "doubts": ["Some of these results are doubtful; see the notes after them."], "notes_on_the_results": {"doubts": ["Ir(CH2CHCH2)(CO)3* has a ligand that touches its Ir only by another atom than the usual C, which is 2.72 Å away.", "In rev-vdW-DF2 2 of 6 starts of Ir(CH2CHCH2)(CO)3* didn't stay as they were. The lowest of those became Ir(CH2CHCH2)(CO)2* + CO*, 0.44 eV above the given state, which may be short-lived.", "Ir(CH2CHCH2)(CO)3* on the clean face has a ligand that touches its Ir only by another atom than the usual C, which is 2.81 Å away.", "Ir(CH2CHCH2)(CO)3* on the clean face is 0.35 eV higher in rev-vdW-DF2 in the lowest pose found with no bond past the usual limit.", "In rev-vdW-DF2 2 of 6 starts of Ir(CH2CHCH2)(CO)3* on the clean face didn't stay as they were. The lowest of those became Ir(CH2CHCH2)(CO)2* + CO*, 0.31 eV below the given state, which may be short-lived.", "On PET-MAD 58 of 112 starts of Ir(CH2CHCH2)(CO)3* on the clean face broke up, so it may split as it lands. Its state is only the lowest that stayed whole.", "On the clean face, past the top the new bond has formed, but the products are still joined. DFT didn't follow the rest of the way, so the barrier may be too low."]}, "run_times": ["a search for a fragment's layers with the learned potential PET-MAD (179 atoms): 2,130 s on 16 vCPUs (AMD EPYC).", "anneals by molecular dynamics, and relaxations with a learned potential, and not DFT (162 atoms): 146 s on one shared H100.", "relaxations with a learned potential, and not DFT (162 atoms): 1 s on one shared H100.", "rev-vdW-DF2 relaxation of a slab in our DFT code, 4 runs (162 atoms): 179 to 242 s each on 16 vCPUs (AMD EPYC).", "a run of our DFT code that needed more memory, 3 runs (162 to 178 atoms): 199 to 542 s each on 16 vCPUs (AMD EPYC, Intel Xeon).", "rev-vdW-DF2 single point on a slab in our DFT code, with a search for lower electronic states, 3 runs (162 to 178 atoms): 805 to 1,369 s each on 32 vCPUs (Intel Xeon).", "a search for a fragment's poses with the learned potential PET-MAD (165 atoms): 4,742 s on 16 vCPUs (AMD EPYC).", "a search for a step's saddles with the learned potential PET-MAD, 4 runs (166 to 178 atoms): 888 to 10,010 s each on 16 vCPUs (AMD EPYC).", "a search for a fragment's poses among spectators with the learned potential PET-MAD (177 atoms): 2,349 s on 16 vCPUs (Intel Xeon).", "rev-vdW-DF2 search for a saddle and its ends in our DFT code, with the learned potential PET-MAD choosing the steps, 3 runs (178 atoms): 12,128 to 24,663 s each on 16 vCPUs (AMD EPYC, Intel Xeon).", "r²SCAN+rVV10 single point on a slab in our DFT code, with a search for lower electronic states, 2 runs (162 to 178 atoms): 582 to 1,687 s each on 16 vCPUs (AMD EPYC, Intel Xeon).", "optB88-vdW single point on a slab in our DFT code, with a search for lower electronic states, 2 runs (162 to 178 atoms): 315 to 325 s each on 16 vCPUs (AMD EPYC, Intel Xeon).", "RPBE single point on a slab in our DFT code, with a search for lower electronic states, 2 runs (162 to 178 atoms): 204 to 306 s each on 16 vCPUs (Intel Xeon).", "rev-vdW-DF2 single point on a slab in our DFT code, with a search for lower electronic states (162 atoms): 308 s on 16 vCPUs (Intel Xeon).", "rev-vdW-DF2 relaxation of a held top in our DFT code, with the learned potential PET-MAD choosing the steps (178 atoms): 505 s on 16 vCPUs (Intel Xeon).", "rev-vdW-DF2 force constants of an adsorbate by finite differences in our DFT code, 3 runs (178 atoms): 2,280 to 3,118 s each on 16 vCPUs (Intel Xeon)."]}